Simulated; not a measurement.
{"material": "amorphous SiO₂/largely crystalline HfO₂ with an oxide layer of 75% Dy and 25% Sr", "family": "dipole layers between amorphous silica and largely crystalline hafnia", "design": {"dopant": "Dy", "codopant": "Sr", "share": 25}, "added_cations_1e14_per_cm2": {"Dy": 5.44, "Sr": 1.81}, "method": "Learned potentials made this structure. NEP89 quenched the two films, and PET-MAD relaxed them, and then, with every mass set to 25 u, melted the middle of the stack at 5000 K, held it at 3200 K for 4.5 ps, cooled it to 1400 K in 9 ps and then to 100 K, and relaxed it. r²SCAN in our DFT code at 500 eV (PAW, Γ point, dipole correction) then relaxed it for up to 12 steps, towards 0.12 eV/Å. Atoms tagged 0 stayed where the potentials put them, and those tagged 2 moved as one body. The undoped stacks' and crystalline oxides' values were calculated beforehand in our DFT code, with the same PAW files. A threshold shift is the vacuum step of a blank, which is the same stack with a layer of HfO₂, less this stack's. The learned potential is poor for open 4f shells, so it melted Y in place of Dy, and only the DFT relaxation tells the two apart. There Dy is trivalent, with its 4f electrons held in the core, so their levels are left out of the gap.", "check_against_measurements": "This method missed its check: for six elements, differences between mean shifts were 0.32 V off, where 0.25 was allowed and predicting no change gives 0.44. That supports a large change's direction, and not its size. The other quantities are unchecked. Measured with Dy alone, in other stacks: about −0.25 V from a 1 nm cap, of which an unknown share reached the interface (Van Elshocht et al., Journal of Vacuum Science and Technology B 27, 209, 2009). Measured with Sr alone, in other stacks: the most negative of five caps of unknown dose (Kirsch et al., Applied Physics Letters, 2008), whose shifts were 0.25 to 0.6 V in size (Sivasubramani et al., VLSI Symposium 2007).", "limits": "There is no silicon channel, gate metal or fixed charge, and the layer was put at the interface by hand. The potentials have no explicit long-range electrostatics. PET-MAD's energies favour large dipoles more than r²SCAN's do, so it probably exaggerates differences between layers. The slab's free faces can set its gap. The melt's height is fixed by an assumed volume for each oxide, which the added thickness mostly repeats.", "note": "This is one small glass. Its step scatters from glass to glass by 0.6 to 1.2 V, depending on the layer, so only the mean of many is a prediction. A state's shares are as our DFT code divides it among the atoms, and another division would give other shares.", "caution": "Some of these results are doubtful; see the notes after them.", "zero_of_the_shifts": "The blank only adds HfO₂ to HfO₂, which should shift nothing, yet its vacuum step lies 0.26 ± 0.05 V from that of the stack with no layer, for an unknown cause. So the zero of these shifts is unsure by about that much, and those from the blank were mostly more negative than the measured ones.", "threshold_shift_of_all_cells_V": {"mean": -0.654, "standard_error": 0.077, "cells": 128, "mean_from_the_stack_with_no_layer": -0.39}, "r2SCAN": {"vacuum_step_hafnia_less_silica_eV": -1.442, "slab_gap_eV": 3.23, "highest_filled_state_shares": {"O": 0.94, "Si": 0.04, "Hf": 0.0, "Dy": 0.0, "Sr": 0.02}, "lowest_empty_state_shares": {"O": 0.58, "Si": 0.01, "Hf": 0.31, "Dy": 0.09, "Sr": 0.01}, "threshold_shift_V": 0.557, "largest_force_left_eV_per_angstrom": 0.08, "dopants": {"Dy": {"effective_coordination_number": 5.12, "oxygen_bond_angstrom": 2.247, "share_of_its_oxygens_on_Si": 0.31, "share_of_its_oxygens_on_Hf": 0.73}, "Sr": {"effective_coordination_number": 4.6, "oxygen_bond_angstrom": 2.51, "share_of_its_oxygens_on_Si": 0.92, "share_of_its_oxygens_on_Hf": 0.25}}, "Si_O_Si_bridges": 41, "oxygens_on_one_Si": 14, "O_O_bonds": 0}, "structure_from_the_learned_potentials": {"cell_angstrom": [10.5, 10.5, 29.0], "elements": "O Si O O O O Si O O O Si O O Si O O Si Si Si O O Si O O O Si Si O Si O O O Si O O Si Si O O Si O Si O Si O O O O Si Si O O Si O O Si O O Si O O O O O O O Si O O O Si O O O Hf O O O O O Hf O O Hf O O Hf O O O Hf O O O Hf O O O Hf O Hf O O O O O O O O O O O Hf O O Hf Hf Hf O O Hf O O Hf Hf Hf Hf Hf Hf Hf O O O Hf Hf Hf O O O O O O Hf O Dy Sr O O Dy O Sr Dy O Dy O O O O O Dy Dy O O", "tags": "0100100010110011011101001011001101001001100010000001001000010111011011111122122211121122122121122121112221121222221121222221212221111111211112121111111111111111111", "positions_angstrom": [[7.891, 5.193, 6.346], [9.441, 2.006, 10.502], [6.822, 0.282, 8.076], [1.609, 0.13, 8.027], [1.791, 2.081, 10.229], [0.536, 1.276, 5.905], [8.693, 3.921, 7.011], [8.406, 7.182, 8.048], [3.395, 3.244, 16.101], [0.491, 7.145, 7.94], [8.986, 4.788, 10.069], [7.876, 1.869, 9.933], [2.058, 3.404, 5.397], [9.74, 7.282, 8.986], [9.913, 6.087, 10.064], [7.026, 8.726, 9.854], [4.563, 2.6, 8.285], [2.726, 3.435, 10.41], [5.517, 3.706, 13.427], [7.542, 5.18, 10.649], [5.439, 8.671, 7.78], [8.233, 8.812, 10.887], [3.94, 5.146, 5.258], [1.858, 6.798, 5.667], [8.459, 1.054, 14.141], [4.308, 0.776, 5.956], [6.0, 5.328, 11.027], [8.117, 7.682, 12.044], [6.03, 9.64, 8.93], [7.02, 7.79, 5.874], [0.448, 7.711, 15.43], [10.035, 9.575, 13.565], [7.302, 1.797, 8.342], [9.572, 8.597, 9.968], [4.41, 7.724, 5.512], [0.564, 7.515, 6.344], [0.95, 6.306, 16.034], [9.622, 7.086, 5.716], [4.414, 2.258, 5.208], [9.182, 0.284, 12.917], [8.084, 10.179, 11.796], [1.221, 1.483, 8.829], [6.127, 2.892, 8.383], [3.434, 6.524, 5.994], [5.581, 3.935, 11.795], [3.928, 3.719, 7.33], [5.436, 10.142, 5.599], [4.317, 1.161, 7.548], [8.194, 6.815, 6.467], [3.628, 3.622, 5.742], [8.135, 2.38, 7.058], [4.467, 4.765, 14.061], [0.884, 2.815, 6.326], [3.536, 6.479, 7.604], [10.149, 1.345, 9.207], [1.424, 10.497, 6.405], [8.848, 4.271, 8.571], [2.868, 0.084, 5.668], [5.616, 8.594, 6.163], [9.691, 3.575, 10.863], [0.703, 9.109, 6.086], [6.295, 8.662, 13.878], [5.037, 5.625, 9.788], [5.063, 10.358, 9.951], [10.112, 3.799, 6.237], [4.114, 2.711, 9.841], [3.481, 6.102, 9.232], [1.507, 2.741, 7.842], [3.031, 7.176, 10.295], [7.844, 6.705, 14.384], [6.975, 7.361, 13.153], [2.551, 4.737, 9.463], [3.254, 8.591, 14.156], [4.646, 5.66, 18.085], [10.092, 0.522, 22.263], [8.344, 9.906, 21.976], [0.695, 3.473, 18.861], [6.592, 9.584, 23.788], [8.343, 7.183, 21.784], [8.34, 1.933, 21.776], [4.175, 5.145, 16.133], [2.273, 5.704, 15.326], [5.02, 6.886, 15.654], [4.841, 8.437, 23.365], [10.093, 8.428, 19.709], [6.708, 0.262, 16.167], [1.341, 8.438, 23.369], [1.34, 4.66, 21.978], [1.086, 6.203, 17.708], [4.841, 9.907, 21.973], [8.341, 3.184, 23.362], [8.47, 8.572, 17.623], [8.342, 4.658, 21.976], [10.03, 5.866, 19.859], [6.713, 9.982, 18.252], [3.093, 1.891, 23.732], [3.096, 7.143, 23.741], [6.78, 8.496, 19.596], [6.592, 5.772, 22.267], [3.126, 1.011, 19.996], [10.17, 9.936, 18.32], [7.032, 3.684, 13.925], [4.839, 4.659, 21.977], [6.588, 7.144, 23.736], [6.59, 1.892, 23.73], [2.916, 6.118, 20.146], [1.408, 0.771, 18.02], [4.838, 7.184, 21.781], [1.43, 8.8, 17.85], [4.839, 1.933, 21.776], [10.088, 1.89, 23.735], [1.341, 9.908, 21.976], [3.091, 0.522, 22.261], [1.338, 7.186, 21.786], [6.306, 3.254, 19.425], [6.417, 4.833, 18.402], [8.343, 8.436, 23.367], [4.797, 8.744, 15.338], [3.09, 9.584, 23.789], [1.338, 1.935, 21.779], [4.84, 3.184, 23.362], [10.093, 9.583, 23.792], [10.089, 7.141, 23.744], [1.455, 7.359, 19.559], [10.091, 5.774, 22.27], [10.071, 4.784, 18.047], [1.34, 3.186, 23.364], [6.593, 0.521, 22.261], [3.09, 5.774, 22.269], [8.54, 1.284, 16.185], [6.044, 4.131, 16.477], [4.871, 0.946, 18.022], [6.424, 0.488, 20.08], [8.381, 7.296, 19.515], [3.09, 10.035, 18.176], [5.09, 1.829, 19.777], [6.59, 4.332, 23.79], [6.685, 5.99, 20.067], [10.001, 10.375, 16.199], [4.935, 8.87, 17.643], [10.205, 5.235, 15.941], [10.091, 4.331, 23.792], [1.234, 1.836, 19.694], [3.089, 4.332, 23.792], [2.486, 3.19, 14.006], [5.805, 1.274, 11.492], [8.42, 0.635, 18.115], [10.273, 0.602, 20.066], [1.539, 9.912, 14.869], [3.041, 8.725, 19.722], [3.262, 6.686, 12.574], [8.949, 8.523, 15.321], [1.686, 1.339, 14.146], [4.817, 1.671, 15.942], [4.778, 2.251, 13.701], [2.67, 3.888, 11.948], [8.185, 5.738, 17.88], [8.873, 3.175, 16.794], [9.898, 1.321, 11.89], [7.975, 4.762, 15.455], [4.77, 7.376, 19.576], [3.491, 10.35, 16.077], [5.881, 6.463, 12.271]]}, "structure_after_r2SCAN": {"cell_angstrom": [10.5, 10.5, 29.0], "elements": "O Si O O O O Si O O O Si O O Si O O Si Si Si O O Si O O O Si Si O Si O O O Si O O Si Si O O Si O Si O Si O O O O Si Si O O Si O O Si O O Si O O O O O O O Si O O O Si O O O Hf O O O O O Hf O O Hf O O Hf O O O Hf O O O Hf O O O Hf O Hf O O O O O O O O O O O Hf O O Hf Hf Hf O O Hf O O Hf Hf Hf Hf Hf Hf Hf O O O Hf Hf Hf O O O O O O Hf O Dy Sr O O Dy O Sr Dy O Dy O O O O O Dy Dy O O", "tags": "0100100010110011011101001011001101001001100010000001001000010111011011111122122211121122122121122121112221121222221121222221212221111111211112121111111111111111111", "positions_angstrom": [[7.891, 5.193, 6.346], [9.427, 2.009, 10.466], [6.822, 0.282, 8.076], [1.609, 0.13, 8.027], [1.749, 2.074, 10.239], [0.536, 1.276, 5.905], [8.693, 3.921, 7.011], [8.406, 7.182, 8.048], [3.232, 3.082, 15.934], [0.491, 7.145, 7.94], [8.949, 4.791, 10.065], [7.864, 1.868, 9.925], [2.058, 3.404, 5.397], [9.74, 7.282, 8.986], [9.887, 6.086, 10.077], [7.009, 8.672, 9.803], [4.563, 2.6, 8.285], [2.693, 3.425, 10.368], [5.367, 3.561, 13.25], [7.49, 5.161, 10.611], [5.439, 8.671, 7.78], [8.197, 8.762, 10.844], [3.94, 5.146, 5.258], [1.858, 6.798, 5.667], [8.384, 0.979, 13.995], [4.308, 0.776, 5.956], [5.924, 5.259, 10.916], [8.039, 7.633, 11.997], [6.03, 9.64, 8.93], [7.02, 7.79, 5.874], [0.258, 7.455, 15.171], [9.966, 9.472, 13.398], [7.302, 1.797, 8.342], [9.57, 8.586, 9.974], [4.41, 7.724, 5.512], [0.564, 7.515, 6.344], [0.775, 6.047, 15.752], [9.622, 7.086, 5.716], [4.414, 2.258, 5.208], [9.151, 0.222, 12.802], [8.033, 10.146, 11.704], [1.221, 1.483, 8.829], [6.127, 2.892, 8.383], [3.434, 6.524, 5.994], [5.488, 3.858, 11.641], [3.928, 3.719, 7.33], [5.436, 10.142, 5.599], [4.317, 1.161, 7.548], [8.194, 6.815, 6.467], [3.628, 3.622, 5.742], [8.135, 2.38, 7.058], [4.377, 4.635, 13.912], [0.884, 2.815, 6.326], [3.536, 6.479, 7.604], [10.131, 1.383, 9.154], [1.424, 10.497, 6.405], [8.848, 4.271, 8.571], [2.868, 0.084, 5.668], [5.616, 8.594, 6.163], [9.628, 3.574, 10.883], [0.703, 9.109, 6.086], [6.187, 8.556, 13.754], [5.003, 5.562, 9.656], [5.06, 10.333, 9.955], [10.112, 3.799, 6.237], [4.063, 2.679, 9.815], [3.45, 6.078, 9.195], [1.507, 2.741, 7.842], [3.002, 7.15, 10.25], [7.65, 6.514, 14.233], [6.833, 7.249, 13.02], [2.508, 4.719, 9.415], [3.09, 8.46, 13.981], [4.539, 5.429, 17.858], [9.911, 0.226, 21.969], [8.163, 9.61, 21.682], [0.572, 3.226, 18.576], [6.411, 9.288, 23.494], [8.162, 6.886, 21.49], [8.159, 1.636, 21.483], [4.032, 4.967, 15.936], [2.113, 5.473, 15.043], [4.797, 6.742, 15.447], [4.66, 8.14, 23.072], [9.938, 8.143, 19.44], [6.542, 0.094, 15.944], [1.16, 8.142, 23.075], [1.16, 4.363, 21.685], [0.915, 5.946, 17.418], [4.66, 9.611, 21.68], [8.16, 2.887, 23.069], [8.338, 8.327, 17.342], [8.161, 4.361, 21.683], [9.845, 5.575, 19.585], [6.535, 9.76, 18.017], [2.912, 1.595, 23.439], [2.915, 6.846, 23.447], [6.638, 8.244, 19.313], [6.41, 5.475, 21.974], [2.951, 0.732, 19.715], [10.013, 9.662, 18.067], [6.892, 3.42, 13.713], [4.658, 4.362, 21.684], [6.407, 6.847, 23.442], [6.41, 1.595, 23.437], [2.746, 5.829, 19.844], [1.241, 0.522, 17.734], [4.657, 6.887, 21.487], [1.285, 8.552, 17.575], [4.658, 1.636, 21.483], [9.907, 1.594, 23.442], [1.16, 9.612, 21.682], [2.91, 0.226, 21.968], [1.157, 6.889, 21.493], [6.197, 2.98, 19.14], [6.301, 4.574, 18.139], [8.162, 8.139, 23.073], [4.636, 8.602, 15.148], [2.909, 9.288, 23.495], [1.157, 1.639, 21.485], [4.659, 2.887, 23.069], [9.912, 9.286, 23.498], [9.908, 6.844, 23.451], [1.301, 7.083, 19.28], [9.91, 5.477, 21.977], [9.911, 4.504, 17.77], [1.159, 2.889, 23.071], [6.412, 0.224, 21.967], [2.909, 5.477, 21.976], [8.366, 1.091, 16.031], [5.887, 3.921, 16.215], [4.702, 0.73, 17.772], [6.21, 0.243, 19.808], [8.227, 7.026, 19.23], [2.93, 9.805, 17.958], [4.913, 1.622, 19.502], [6.41, 4.035, 23.497], [6.527, 5.73, 19.791], [9.824, 10.177, 15.985], [4.758, 8.658, 17.422], [10.075, 4.931, 15.636], [9.91, 4.035, 23.499], [1.067, 1.578, 19.407], [2.908, 4.035, 23.499], [2.293, 3.079, 13.888], [5.86, 1.167, 11.517], [8.253, 0.378, 17.921], [10.12, 0.334, 19.782], [1.388, 9.758, 14.728], [2.867, 8.452, 19.468], [3.042, 6.535, 12.484], [8.806, 8.333, 15.081], [1.55, 1.202, 14.053], [4.63, 1.492, 15.716], [4.579, 2.129, 13.502], [2.599, 3.909, 11.892], [8.034, 5.522, 17.587], [8.69, 2.983, 16.649], [9.894, 1.268, 11.817], [7.839, 4.549, 15.209], [4.622, 7.127, 19.304], [3.337, 10.188, 15.875], [5.746, 6.394, 12.134]]}, "notes_on_the_results": {"known_limit": "Where our DFT code holds a lanthanide's 4f shell in the core, it uses pslibrary's PAW files with an added f projector. That projector was set by agreement with VASP, so a repeat in VASP isn't wholly independent. "}, "run_times": ["melt and quench of 2 cells with the learned potential PET-MAD, 64 runs (163 atoms): 3,008 to 5,317 s each on 4 vCPUs (AMD EPYC, Intel Xeon).", "r²SCAN relaxation in our DFT code, 128 runs (163 atoms): 132 to 800 s each on 16 vCPUs (AMD EPYC, Intel Xeon).", "HSE06 single point in our DFT code, 4 runs (163 atoms): 485 to 1,202 s each on 16 vCPUs (AMD EPYC, Intel Xeon)."]}